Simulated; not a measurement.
{"property": "binding of a point defect to a dislocation", "host": "GaAs", "host_structure": "zinc-blende", "dislocation": "Frank partial of vacancy type", "burgers_vector": "1/3⟨111⟩, 3.27 Å long", "line": "⟨110⟩", "fault_plane": "{111}", "core": "Ga core", "form": "a bonding that the learned potential proposed, split or spread over 8 Å", "defect": "interstitial Li", "series": ["Interstitials at the Frank partial of vacancy type (Ga core) in GaAs, by defect", "Interstitial Li at the dislocations of GaAs, by dislocation"], "definition": "The defect's energy in the perfect crystal less that at its best place found at the core, each over the same cell without it, so that a positive value means attraction. The defect is defined by the atoms added and removed, and may take any shape. The main value has the Fermi level at the middle of each method's own gap, and on each side the charge that HSE06 makes stable there, among those found. The cores' own bands keep their filling.", "cell": "A periodic cell of 616 atoms, 16.0 Å long along the line, has two straight dislocations of opposite sign, joined by a ribbon of intrinsic stacking fault. Each lies 18 Å from the nearest other, and the cell was strained to cancel its mean stress, except along the line. The two cores are chemically unlike, and can carry opposite charges, which shifts each one's electrostatic potential. One dislocation takes the defect.", "method": "Plane-wave PAW DFT in our DFT code, at 0 K, with no vibrations or spin–orbit coupling. Every run has a cutoff of 330 eV (the middle of its fade, and below the program's default for many elements), with our DFT code's larger frozen core for As, and Gaussian smearing of 0.01 eV. r²SCAN relaxed the structures, at its own lattice. The values in HSE06 and a dielectric-dependent r²SCAN hybrid (8.6% exact exchange, which is 1/ε∞ in r²SCAN) are single points on those. Each supercell's energy follows our DFT code's search for lower electronic states, magnetic ones included. The reference is a perfect supercell of 576 atoms with the same length along the line. Forces are under 0.02 eV/Å, at the k-point (¼, ¼, ¼). Charged cells have Kumagai and Oba's correction, with r²SCAN's static permittivity (a mean of 13.7), and the two cells are aligned by the potential at the atoms farthest from the cores. A charge counts only where our own test finds its carriers bound to the defect, and not spread through the cell or along a core. A carrier that only a hybrid's own relaxation would trap is missed.", "search": "At the core the learned potential PET-MAD made 96 relaxations, from unlike hollows and other places and from random leaps. At each charge of the main search another learned potential relaxed 76 starts. In 128 more in all, the interstitial had changed places with a near atom. DFT relaxed 23 structures: the lowest of those, and at other charges its own lowest and some with a bond opened. The perfect crystal was searched likewise, with 6 in DFT.", "known_errors": "This kind of calculation missed its small check against measurements. In Si, r²SCAN binds neutral O 44% and neutral B 90% more strongly than measured, and neutral Au 53% more weakly, though measurements average over sites. A weaker check of sites, mostly against images of nitride alloys, passed with 9 of 10: in eight cases in GaN, AlN and diamond (four from one experiment) r²SCAN puts the solute on the observed side of the core, as its size alone would, and in GaN it picks the dislocation that gathers more Al, but not the one that gathers more Mg. Binding energies in other hosts, and the charge levels, are unchecked. In 15 repeats, a cell with 1.8 times the atoms changed r²SCAN's binding by 0.025 eV (3%) on average, and by up to 0.08 eV (20%) for a charged dopant in GaAs. In 5, a longer line changed it by 0.016 eV (1%) on average. In 29 random cases, two searches from different seeds, one twice as wide and neither with exchanges of atoms, gave main values within 0.05 eV in 25. For a vacancy and an interstitial in SiC they differed by 0.6 and 0.7 eV (19 and 66%). In 6 cases the energy at some charge differed by over 0.1 eV, so the other charges and the levels are less sure. On 67 bindings in 14 semiconductors, r²SCAN in VASP differed by 0.024 eV (2%) on average, and at most by 0.18 eV (43%), for Cu in InP. That leaves out five in which VASP ended in another spin state, and those in which it gave no value. In 58 tests of r²SCAN, PBEsol and RPBE on small cells, these settings gave forces within 0.5% of those at 600 eV with the default cores.", "doubts": ["A charged defect's binding here includes the electrostatic potential of a charged line, which depends on the distance to the other core, and in a real crystal on its screening.", "Some of these results are doubtful; see the notes after them."], "charge": {"at_the_core": 1, "in_the_perfect_crystal": 1}, "binding_energy_eV": {"r²SCAN": 0.54, "HSE06": 0.51, "dielectric-dependent r²SCAN hybrid": 0.53}, "agreement": "All find attraction. They span 0.03 eV, or 6% of their mean size.", "by_charge": {"+3": {"r²SCAN at the core": "5 As + 4 Ga at 2.57–3.20 Å, 0.0 μB, but not stable while the clean core is neutral, so the core itself may hold these carriers", "r²SCAN in the perfect crystal": "leaves holes in a band"}, "+2": {"r²SCAN at the core": "leaves holes in a band", "r²SCAN in the perfect crystal": "not calculated"}, "+1": {"r²SCAN at the core": "5 Ga + 6 As at 2.87–3.49 Å, 0.0 μB", "r²SCAN in the perfect crystal": "4 As + 6 Ga at 2.50–2.90 Å, 0.0 μB", "binding_eV": {"r²SCAN": 0.54, "HSE06": 0.51}}, "0": {"r²SCAN at the core": "4 As + 5 Ga at 2.67–3.13 Å, 1.0 μB, and metastable, as freeing carriers to a band gains 0.11 eV", "r²SCAN in the perfect crystal": "leaves electrons in a band"}, "−1": {"r²SCAN at the core": "4 As + 5 Ga at 2.64–3.22 Å, 0.0 μB", "r²SCAN in the perfect crystal": "leaves electrons in a band"}, "−3": {"r²SCAN at the core": "leaves electrons in a band", "r²SCAN in the perfect crystal": "not calculated"}}, "charge_levels": {"about": "Transitions between the charges that count, in eV above the perfect crystal's valence edge, so with no shallow, hydrogen-like ones. HSE06 has only the charges that r²SCAN makes stable, or nearly so, in or near its gap, at the core or in the crystal. The core's are given only within the window in which the clean core stays neutral, as judged by the clean array's bands and by opening a bond to trap two carriers.", "r²SCAN": {"crystal's_gap": 0.96, "in_the_perfect_crystal": "none found", "window": [0.09, 0.85], "at_the_core": {"+1/−1": 0.79}, "binding_eV_with_the_Fermi_level_at_the_window's_ends": [0.54, 0.66]}, "HSE06": {"crystal's_gap": 1.36, "in_the_perfect_crystal": "none found", "window": [0.1, 1.22], "at_the_core": {"+1/−1": 1.04}, "binding_eV_with_the_Fermi_level_at_the_window's_ends": [0.51, 0.87]}}, "by_place": {"about": "r²SCAN's binding at each unlike place that it relaxed, with the charge +1 there and in the perfect crystal.", "columns": ["x from the core's middle (Å)", "y", "the clean site's volume (% over the crystal's)", "nearest atoms", "binding (eV)"], "rows": [[-0.2, 3.3, -1.6, "5 Ga + 6 As at 2.87–3.49 Å", 0.54], [-0.3, 2.2, 0.2, "5 As + 6 Ga at 2.83–3.50 Å", 0.53], [1.9, -0.3, 4.1, "5 Ga + 4 As at 2.65–2.99 Å", 0.2]]}, "structures_in_r²SCAN": {"about": "Of the main states. Atoms are given in Å from the guest, with z along the line, and at the core y normal to {111}. The crystal's nearest neighbours are 2.45 Å apart. An interstitial's clean site is the six nearest atoms of the clean cell. A Löwdin charge depends on its basis, and suits only a comparison of the two places.", "clean_core": {"period_ang": 8.02, "in_8.02_ang_of_line": {"rings_of_3_4_5_or_7_atoms": {"4": 2, "5": 7, "7": 6}, "atoms_without_their_four_usual_neighbours": {"As bonded to 5 Ga": 2, "Ga bonded to 3 As and 1 Ga": 6}}, "shortest_and_longest_bonds_ang": {"Ga–As": [2.38, 2.72], "Ga–Ga": [2.4, 2.47]}, "least_and_greatest_bond_angle_deg": [75, 157]}, "at_the_core": {"ang_from_the_core's_middle": 3.3, "side": "level with its middle", "clean_site's_Voronoi_volume_percent_over_the_crystal's": -1.6, "electron's_potential_energy_at_the_clean_site_over_the_far_atoms'_eV": 0.34, "nearest_atoms": "5 Ga + 6 As at 2.87–3.49 Å", "host_atoms_that_moved_over_0.3_bonds": 4, "Lowdin_charge_e": 0.8, "moment_added_to_the_cell_muB": 0.0, "charge_correction_eV": 0.05, "atoms": ["Li 0.00 0.00 0.00", "Ga 0.06 -0.08 2.87", "Ga 0.06 -0.08 -2.87", "As 0.19 2.20 2.00", "As 0.19 2.21 -2.02", "As -2.15 -0.76 -2.01", "As -2.15 -0.76 2.01", "As 1.97 -1.40 -1.99", "As 1.97 -1.41 2.00", "Ga -0.93 3.07 -0.01", "Ga -3.28 0.06 0.00", "Ga 3.36 -0.92 0.00", "As 3.61 1.57 -0.01", "As -0.82 -3.86 0.01", "As -3.26 2.46 -0.01", "Ga 2.58 2.58 2.01", "Ga 2.58 2.58 -2.03", "Ga 0.99 -3.62 -2.00", "Ga 0.99 -3.62 2.00", "Ga -2.19 -3.15 -2.01", "Ga -2.19 -3.15 2.01"]}, "in_the_perfect_crystal": {"nearest_atoms": "4 As + 6 Ga at 2.50–2.90 Å", "host_atoms_that_moved_over_0.3_bonds": 0, "Lowdin_charge_e": 0.76, "moment_added_to_the_cell_muB": 0.0, "charge_correction_eV": 0.06, "atoms": ["Li 0.00 0.00 0.00", "As 0.00 -2.50 0.00", "As -1.18 0.84 -2.04", "As 2.36 0.84 0.00", "As -1.18 0.84 2.04", "Ga 2.36 -1.67 0.00", "Ga -1.18 -1.67 -2.04", "Ga 1.18 1.67 -2.04", "Ga -1.18 -1.67 2.04", "Ga 1.18 1.67 2.05", "Ga -2.36 1.67 0.00"]}}, "notes_on_the_results": {"doubts": ["Atoms over two bonds from the defect moved by up to 1.4 Å, so the core has shifted or been rebuilt, and the value holds for one defect in each 16 Å of line."]}, "run_times": ["r²SCAN relaxation of the host alone in the dipole's cell, with a search for lower electronic states, in our DFT code (616 atoms): 56 s on one H200.", "a search of a defect's sites and shapes, with the learned potential PET-MAD, 2 runs (576 to 616 atoms): 307 to 350 s each on 16 vCPUs (AMD EPYC, Intel Xeon).", "r²SCAN relaxation of the defect in the dipole's cell, with a search for lower electronic states, in our DFT code, 23 runs (617 atoms): 53 to 150 s each on one H100.", "relaxations with a learned potential, and not DFT, 13 runs (577 to 617 atoms): 4 to 28 s each on one shared H100.", "r²SCAN relaxation of the host after the guest has left, in the dipole's cell, with a search for lower electronic states, in our DFT code, 5 runs (616 atoms): 59 to 74 s each on one H100.", "HSE06 single point of the defect in the dipole's cell, with a search for lower electronic states, in our DFT code, 2 runs (617 atoms): 121 to 122 s each on one H100.", "HSE06 single point of the host alone in the dipole's cell, with a search for lower electronic states, in our DFT code (616 atoms): 108 s on one H200.", "r²SCAN relaxation of carriers that the clean core traps, in the dipole's cell, with a search for lower electronic states, in our DFT code, 2 runs (616 atoms): 59 to 102 s each on one H200.", "HSE06 single point of carriers that the clean core traps, in the dipole's cell, with a search for lower electronic states, in our DFT code (616 atoms): 102 s on one H200.", "dielectric-dependent r²SCAN hybrid single point of the defect in the dipole's cell, with a search for lower electronic states, in our DFT code (617 atoms): 151 s on one H100.", "dielectric-dependent r²SCAN hybrid single point of the host alone in the dipole's cell, with a search for lower electronic states, in our DFT code (616 atoms): 134 s on one H200.", "r²SCAN relaxation of the host alone in the perfect supercell, with a search for lower electronic states, in our DFT code (576 atoms): 41 s on one H100.", "r²SCAN relaxation of the defect in the perfect supercell, with a search for lower electronic states, in our DFT code, 6 runs (577 atoms): 44 to 96 s each on one H100.", "HSE06 single point of the defect in the perfect supercell, with a search for lower electronic states, in our DFT code (577 atoms): 100 s on one H100.", "HSE06 single point of the host alone in the perfect supercell, with a search for lower electronic states, in our DFT code (576 atoms): 87 s on one H200.", "dielectric-dependent r²SCAN hybrid single point of the defect in the perfect supercell, with a search for lower electronic states, in our DFT code (577 atoms): 126 s on one H100.", "dielectric-dependent r²SCAN hybrid single point of the host alone in the perfect supercell, with a search for lower electronic states, in our DFT code (576 atoms): 114 s on one H200."]}